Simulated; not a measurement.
{"formula": "Hf9Mo4B", "space_group": "P6_3/mmc", "property": "plasma frequency and Fermi velocity", "method": {"name": "r²SCAN", "program": "The DFT code and BoltzTraP2 26.3.1", "known_error": "In our tests on 28 metals, its plasma frequencies missed the measured ones by 13% in the median and were mostly too high, most of all in the magnets Fe and FeSn, at 1.7 and 2.6 times the measured."}, "notes": ["BoltzTraP2 interpolated the bands from 4232 irreducible k-points. The sums over the Fermi surface are at 300 K, without spin–orbit coupling. The plasma frequency is Drude's, unscreened. All electrons are taken to have one mean free path λ, which isn't calculated. Correlations that make electrons heavier are left out."], "values": {"plasma_frequency_eV": 1.93, "rms_fermi_velocity_1e5_m_per_s": 2.29, "resistivity_times_mean_free_path_1e-16_ohm_m2": 31.8, "lowest_plasma_frequency_eV": 1.72, "highest_plasma_frequency_eV": 2.3, "resistivity_times_mean_free_path_along_best_axis_1e-16_ohm_m2": 21.7, "resistivity_times_mean_free_path_along_worst_axis_1e-16_ohm_m2": 41.3}, "structure": {"cell": {"a": 8.541, "c": 8.476}, "sites": [["Hf", "6h", 0.5404, 0.0808, 0.25], ["Hf", "12k", 0.2037, 0.4074, 0.0551], ["Mo", "2a", 0, 0, 0], ["Mo", "6h", 0.8895, 0.779, 0.25], ["B", "2c", "1/3", "2/3", 0.25]], "relaxed_in": "r²SCAN", "starting_structure": "a measured one from the Crystallography Open Database"}, "ground_state": {"method": "r²SCAN", "program": "dft", "energy_above_hull_meV_per_atom": 0, "magnetic_order": "none"}, "notes_on_the_results": {"notes": ["The plasma frequency is 1.72 eV in the ab plane and 2.30 along c, with a root mean square of 1.93. On their own k-mesh, these sums have 0.52 states per eV and atom at the Fermi level.", "The resistivity times λ is 41.3 × 10⁻¹⁶ Ω m² in the ab plane and 21.7 along c, with a harmonic mean of 31.8."]}, "run_times": {"this_property": ["r²SCAN single point with band energies, 21 runs (28 atoms, 5×5×5 k-mesh): from 26 s (bands at 28 k-points) to 6.3 min (bands at 604 k-points) on 16 vCPUs (AMD EPYC), summing to 80 min.", "BoltzTraP2, band interpolation and Boltzmann transport, 6 runs (28 atoms): from 3 s (13 bands, 28 irreducible k-points) to 43 s (14 bands, 1,632 irreducible k-points) on 4 vCPUs, summing to 68 s.", "BoltzTraP2, band interpolation and Boltzmann transport (28 atoms, 14 bands, 4,232 irreducible k-points): 2.8 min on 32 vCPUs (AMD EPYC).", "Together these used 23 vCPU-hours."]}}